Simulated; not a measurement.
{"formula": "Ti2Pt2GaBi", "space_group": "I-42d", "property": "band gap under pressure", "method": {"name": "r²SCAN, from cells of slightly less and more volume with the shape and atoms relaxed, at 0 K", "program": "dft", "known_error": "In our tests of r²SCAN on nine mostly stiff crystals without moments, the gap's dE/d ln V was on average 1.0 eV from the measured one and its dE/dP 7 meV per GPa, though a soft crystal's error per GPa can be many times that."}, "notes": ["The slopes leave out spin–orbit coupling, which can change them.", "The remaining notes are on the crystal's structure and ground state.", "In an intermetallic compound, boride, carbide or silicide of a transition metal, the gap in r²SCAN can be too wide as well as too narrow.", "With spin–orbit coupling a gap in r²SCAN is usually too narrow, so it needn't be nearer the real one than the gap without."], "caution": "Some of these results are doubtful; see the notes after them.", "structure": {"cell": {"a": 6.167, "c": 12.265}, "sites": [["Ti", "8c", 0, 0, 0.2428], ["Pt", "8d", 0.2298, 0.25, 0.125], ["Ga", "4a", 0, 0, 0], ["Bi", "4b", 0, 0, 0.5]], "relaxed_in": "r²SCAN", "starting_structure": "a calculated one from the Open Quantum Materials Database"}, "values": {"gap_slope_with_pressure_meV_per_GPa": 6.9, "gap_slope_with_log_volume_eV": -0.97, "least_direct_gap_slope_with_log_volume_eV": -0.97, "hydrostatic_bulk_modulus_GPa": 139}, "ground_state": {"method": "r²SCAN", "program": "dft", "energy_above_hull_meV_per_atom": 0, "band_gap_eV": 0.9, "band_gap_with_spin_orbit_eV": 0.8, "magnetic_order": "none"}, "notes_on_the_results": {"notes": ["With 2% less and more volume (steps of 0.02 in ln V), and the shape and atoms relaxed, the pressure changes by +2.92 and −2.65 GPa, which is a bulk modulus of 139 GPa. Each 1% of volume changes a by 0.33% and c by 0.35%.", "The r²SCAN gap changes by +19 meV when squeezed and by −19 meV when stretched, so dE/d ln V is −0.97 eV and dE/dP is 6.9 meV per GPa.", "The gap stays direct, so the least direct gap has nearly the same slope.", "A slope of under 1 eV in the volume is within the method's error, so even its sign is unsure."]}, "run_times": {"this_property": ["r²SCAN relaxation in a fixed cell, 5 runs (12 atoms, 200 k-points): from 10 s (1 step) to 18 s (4 steps) on 16 vCPUs (AMD EPYC), summing to 71 s.", "r²SCAN single point with band energies, 3 runs (12 atoms, 5×5×5 k-mesh, bands at 31 k-points): 22 to 25 s each on 4 vCPUs (AMD EPYC), summing to 69 s.", "Together these used 24 vCPU-minutes."]}}